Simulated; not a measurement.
{"material": "amorphous As₃₂Sb₃₁Te₃₇", "nominal_atomic_percent": {"As": 32.0, "Sb": 31.0, "Te": 37.0}, "how_its_cells_were_made": "A learned potential (a NEP) cooled 6 melts of about 99 atoms (starting temperature 1200 K) at 0.7 to 2.1 K/ps, under 0.3 GPa, and another, PET-MAD, annealed them. VASP, in r²SCAN+rVV10 without spin, then relaxed each glass's atoms and volume at 0 K. The melts were cooled under a load, which was chosen to bring six trial glasses near their measured densities. So fast a quench leaves more disorder than a real glass has, and the composition may really crystallise or unmix.", "cell": "Number 6 of 6. One cell's values scatter about the glass's.", "atoms_in_the_cell": {"As": 32, "Sb": 30, "Te": 37}, "structure": {"method": "A learned potential's quench, last relaxed in r²SCAN+rVV10 by our DFT code.", "cubic_cell_side_angstrom": 14.689, "positions_angstrom": {"As": [[8.18, 0.01, 13.45], [3.9, 4.3, 11.67], [2.7, 6.41, 9.82], [4.79, 5.95, 8.55], [9.89, 13.56, 3.55], [3.59, 3.08, 0.7], [1.43, 2.76, 14.26], [6.94, 8.13, 5.15], [6.14, 8.0, 8.93], [4.35, 9.69, 8.84], [9.13, 13.55, 9.97], [6.0, 7.41, 11.34], [4.3, 2.74, 6.13], [0.9, 9.24, 9.57], [5.77, 4.66, 5.51], [5.4, 11.14, 2.6], [5.13, 7.21, 3.72], [4.53, 8.94, 2.1], [1.22, 7.23, 8.03], [3.06, 8.69, 10.66], [3.39, 10.4, 13.51], [12.58, 10.02, 8.35], [11.09, 8.59, 9.77], [2.56, 3.87, 7.5], [10.54, 10.67, 7.1], [12.58, 1.59, 4.84], [0.16, 4.72, 5.37], [5.56, 1.54, 7.88], [1.49, 10.41, 0.4], [0.56, 2.63, 6.64], [5.99, 5.03, 10.57], [10.26, 1.28, 3.96]], "Sb": [[4.9, 13.61, 5.25], [13.96, 12.08, 4.77], [8.35, 3.78, 5.49], [1.97, 1.38, 4.4], [3.3, 2.48, 9.74], [8.36, 12.32, 0.15], [3.13, 14.34, 12.34], [7.9, 1.99, 0.63], [10.94, 5.38, 13.09], [6.85, 14.47, 11.07], [1.27, 0.09, 14.56], [4.81, 12.6, 13.99], [14.49, 3.45, 1.59], [8.93, 10.09, 10.48], [5.23, 8.56, 14.23], [14.15, 11.59, 12.29], [14.42, 13.95, 8.36], [10.81, 9.14, 14.33], [14.68, 4.32, 11.83], [12.53, 8.17, 3.95], [10.27, 0.5, 11.83], [1.9, 8.09, 1.76], [9.68, 0.98, 8.35], [9.84, 8.04, 7.4], [11.0, 13.33, 1.06], [6.91, 6.12, 2.0], [7.54, 10.56, 4.15], [12.34, 3.69, 7.8], [1.95, 4.1, 3.41], [3.43, 11.27, 4.41]], "Te": [[13.21, 5.6, 9.72], [1.87, 12.3, 2.22], [10.29, 11.45, 12.58], [6.34, 11.56, 6.56], [12.61, 12.3, 9.93], [12.49, 3.03, 13.18], [8.9, 6.64, 4.04], [7.51, 14.06, 2.54], [8.55, 9.31, 1.22], [7.44, 0.95, 6.12], [11.52, 6.2, 1.09], [13.53, 14.43, 13.09], [3.85, 0.74, 1.88], [14.16, 0.47, 3.02], [9.55, 4.7, 7.93], [5.08, 2.45, 13.24], [14.24, 6.19, 0.51], [1.03, 11.83, 6.96], [11.18, 10.6, 4.57], [12.21, 13.7, 6.52], [6.14, 3.61, 3.07], [3.78, 14.24, 7.78], [8.65, 2.5, 10.54], [8.35, 4.43, 13.67], [10.57, 2.34, 1.58], [6.1, 11.7, 11.63], [0.78, 1.83, 10.7], [12.47, 10.88, 1.18], [1.82, 12.32, 10.81], [3.16, 8.51, 6.78], [8.6, 7.6, 11.78], [12.46, 7.3, 6.62], [12.32, 1.5, 9.56], [0.42, 9.15, 4.33], [12.54, 4.25, 4.18], [3.24, 6.57, 14.23], [14.22, 8.49, 11.67]]}}, "density": {"method": "The volume that VASP's r²SCAN+rVV10 gave after the learned potential's quench.", "known_error": "It was about 4% under the measured density in 32 chalcogenide glasses and films.", "g_per_cm3": 5.64}, "thermal_conductivity": {"method": "Calculated by the harmonic theory of Allen and Feldman, in r²SCAN+rVV10 without spin, by our plane-wave PAW DFT code. That relaxed the cell's atoms again at its volume, to 0.003 eV/Å, and found its force constants by perturbation theory, at 300 eV and Γ. They were interpolated to 4×4×4 wavevectors. The long-ranged forces of the Born charges are left out in this cell, and the levels there are smeared by 0.05 eV. A mode's diffusivity sums its couplings to the others by the heat flux, and we gave that sum's delta function a Gaussian's standard deviation of 0.32 meV, which is four spacings of the lower half of the modes. The modes have Bose–Einstein statistics, and the structure is frozen at every temperature. Anharmonicity, the long free paths of sound waves, any electrons' heat and a film's interfaces are left out.", "known_error": "It usually reads low, and it failed its check on changes. For about 35 chalcogenide glasses and films at room temperature, it gave a median of about 0.75 of the measured value, and 0.6 to 1.15 for eight in ten. Most bulk selenides read about 0.7, as did Ge₂Sb₂Te₅, the best-measured film, while one laboratory's films and two Te-rich glasses mostly read high. It followed the changes among bulk Ge–Ga–Se glasses, but among like tellurides it did worse than assuming none. Other temperatures are unchecked, and many such glasses soften or crystallise below 600 K.", "cautions": ["Some of these results are doubtful; see the notes after them."], "at_300_k_w_per_m_k": 0.14, "along_x_y_and_z_at_300_k_w_per_m_k": [0.143, 0.144, 0.133], "by_temperature_w_per_m_k": {"100 K": 0.132, "150 K": 0.137, "200 K": 0.139, "250 K": 0.14, "300 K": 0.14, "400 K": 0.141, "500 K": 0.141, "600 K": 0.141}, "notes_on_the_results": {"cautions": ["In this cell, some interpolated modes away from Γ are imaginary, and are left out.", "Its response to a field was very uneven, or off by over 10% by the program's estimate, so it was run again without the field."]}}, "notes_on_the_results": {"remarks": ["2 of the 6 melts showed Bragg peaks at first, and ended amorphous only when cooled again, faster."]}, "run_times": ["r²SCAN+rVV10 relaxation, perturbation theory with a field and Allen–Feldman sums in our DFT code (99 atoms): 1,437 s on 16 vCPUs (AMD EPYC).", "r²SCAN+rVV10 relaxation, perturbation theory and Allen–Feldman sums in our DFT code (99 atoms): 689 s on 16 vCPUs (AMD EPYC)."]}